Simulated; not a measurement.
{"formula": "PbS", "space_group": "P6_3/mmc", "property": "band gap", "method": {"name": "HSE06, without phonons or spin–orbit coupling, but for the values that name the coupling", "program": "dft", "known_error": "In our tests on 56 compounds of Tl, Pb or Bi, HSE06 without spin–orbit coupling missed the measured gap by 0.5 eV on average, and was usually too wide."}, "notes": ["The change that spin–orbit coupling makes to the gap is from HSE06 made self-consistent with it.", "The gap with the coupling is the one to compare with measurement.", "In our tests on 16 gaps under 4 eV, HSE06 with the coupling was 0.2 eV narrower than measured on average, and it can be 1 eV narrower in an ionic crystal."], "values": {"band_gap_eV": 1.93, "gap_type": "direct", "valence_top_at": "H", "conduction_bottom_at": "H", "least_direct_gap_eV": 1.93, "band_gap_with_spin_orbit_eV": 1.15, "least_direct_gap_with_spin_orbit_eV": 1.15}, "measured": ["Measured on PbS (Fm-3m): band gap 0.41 eV (direct).", "Measured on PbS (phase not stated): band gap 0.41 eV (bulk crystal).", "Measured on PbS (Fm-3m): band gap 0.41 eV (bulk).", "Measured on PbS (rocksalt, Fm-3m): smallest direct gap 0.41 eV (300 K, direct)."], "structure": {"cell": {"a": 4.973, "c": 5.954}, "sites": [["Pb", "2c", "1/3", "2/3", 0.25], ["S", "2d", "1/3", "2/3", 0.75]], "relaxed_in": "r²SCAN+rVV10", "starting_structure": "a calculated one from the Alexandria database"}, "ground_state": {"method": "r²SCAN+rVV10", "program": "dft", "energy_above_hull_meV_per_atom": 154, "band_gap_eV": 1.65, "band_gap_with_spin_orbit_eV": 0.92, "magnetic_order": "none"}, "notes_on_the_results": {"notes": ["The remaining notes are on the crystal's structure and ground state.", "The crystal lies 154 meV per atom above another structure of this formula, a measured one (COD 9013402) in space group Fm-3m."]}, "run_times": {"this_property": ["HSE06 single point with band energies, 2 runs (4 atoms): 6 s (48 k-points, bands at 1 k-point) and 12 s (100 k-points, bands at 4 k-points) on 16 vCPUs (AMD EPYC).", "HSE06+SOC single point with band energies (4 atoms, 48 k-points, bands at 1 k-point): 22 s on 16 vCPUs (AMD EPYC).", "Together these used 11 vCPU-minutes."]}}